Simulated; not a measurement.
{"formula": "BaCaGdSbO6", "space_group": "C2/c", "property": "altermagnetism and spin splitting", "method": {"name": "r²SCAN", "program": "dft", "known_error": "Its classing of a given order agreed with a second analysis for all 137 antiferromagnets in our tests, and r²SCAN overstated the largest splitting by 40% in the one metal that we set against photoemission (Yang et al., arXiv:2405.12575)."}, "notes": ["These values belong to the calculated collinear order, which may well not be the real one, and another order would have others.", "The remaining notes are on the crystal's structure and ground state.", "The gap in r²SCAN is typically 20 to 30% too narrow, by our tests.", "r²SCAN can choose the wrong magnetic order, or give one to a crystal that really has none."], "caution": "Some of these results are doubtful; see the notes after them.", "values": {"is_altermagnet": true, "largest_spin_moment_within_a_sphere_μB": 6.82, "wave_type": "d", "mean_splitting_in_the_top_1_eV_of_filled_states_eV": 0.024, "mean_splitting_in_the_bottom_1_eV_of_empty_states_eV": 0.01, "largest_splitting_in_those_filled_states_eV": 0.14, "is_clearly_below_other_sorts_of_order": false, "best_other_order_less_best_altermagnet_meV_per_magnetic_atom": 0.0}, "structure": {"cell": {"a": 8.32, "b": 8.298, "c": 8.378, "beta": 90.09}, "sites": [["Ba", "4e", 0, 0.5128, 0.25], ["Ca", "4e", 0, 0.016, 0.25], ["Gd", "4c", 0.25, 0.25, 0], ["Sb", "4d", 0.25, 0.25, 0.5], ["O", "8f", 0.0185, 0.2017, 0.5536], ["O", "8f", 0.1958, 0.2296, 0.2671], ["O", "8f", 0.2088, 0.484, 0.4971]], "relaxed_in": "r²SCAN", "starting_structure": "a calculated one from the Materials Project"}, "ground_state": {"method": "r²SCAN", "program": "dft", "energy_above_hull_meV_per_atom": 52, "magnetic_order": "antiferromagnetic", "kind_of_order_is_decided_in_this_method": false}, "notes_on_the_results": {"notes": ["In the calculated order, spins are parallel out to 5.88 Å, and opposed in all of the Gd–Gd pairs at 5.90 Å and in none at 8.30 Å. The real crystal's pattern can be another.", "It is an altermagnet, of d-wave type. No translation or inversion takes one spin's atoms to the other's, but a twofold rotation does. So the two spins' bands are split, with a sign that changes across two surfaces through Γ. Of the orders that were searched, the best that isn't an altermagnet lies within 0.5 meV per Gd of it, which is too close to rank. That compares the best order of each sort on the structure and k-points of the search's rougher runs, and so leaves out what each gains by relaxing. The two oppose about the same shares of the near pairs of spins, so a list of orders by those shares may show them as one. An order that alternates from cell to cell is no altermagnet. For each of the 5 distinct ways to double the cell, the one that is most like this order was also run, with no atom moved from this order's own relaxed structure. The lowest of those, which alternates across the (100) planes, lies within 0.5 meV per Gd of it, which is too close to rank. The energy that is given for the best other order counts the lowest of the doubled cells too.", "The splittings leave out spin–orbit coupling, and are between each band and the same band of the other spin at its k-point. A mean splitting is over a mesh of 251 k-points that is skewed to keep off the planes where symmetry allows no splitting. The largest splitting found in the top 1 eV of the filled states is 0.14 eV, between −0.85 and −0.71 eV from the valence top, at a point near k = (0.36, 0.4, 0.19). Bands are paired in order of energy, which understates a splitting where they cross. Here k is in the reciprocal axes of the conventional cell.", "The remaining notes are on the crystal's structure and ground state.", "The crystal's relaxation began in space group P-1 with 20 atoms in the primitive cell, and ended within 0.03 Å of the higher symmetry of space group C2/c.", "The magnetic order is undecided, since the lowest states are too close to rank with confidence.", "The gap depends on the order: in r²SCAN and on the same k-points, another state, with a net moment of 7.0 μB per formula unit, has a gap that is 0.10 eV narrower."]}, "run_times": {"this_property": ["r²SCAN single point with band energies (20 atoms, 150 k-points, bands at 125 k-points, spin-polarised): 64 s on 16 vCPUs (Intel Xeon).", "r²SCAN single point, 6 runs (spin-polarised): from 17 s to 35 s (both of those: 40 atoms, 32 k-points) on 16 vCPUs (Intel Xeon), summing to 2.7 min.", "Together these used 60 vCPU-minutes."]}}